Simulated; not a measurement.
{"formula": "Sr2Au12Zn5", "space_group": "R-3m", "property": "Mössbauer parameters", "of": {"nucleus": "197Au"}, "method": {"name": "r²SCAN", "program": "dft", "known_error": "Those of linear gold(I) were 11 to 38% too small, and those of square-planar gold(III) up to 1.9 mm/s off, most of all where the measured one is near zero."}, "notes": ["Spin–orbit coupling is left out, which can move the gradients at and beside Au. In our tests it moved some heavy elements' by next to nothing, and Bi's in Bi₂Se₃ by over half."], "values": {"sites": {"Au1": {"isomer_shift_mm_per_s": null, "quadrupole_splitting_mm_per_s": -1.29, "Vzz_1e21_V_per_m2": -12.2, "asymmetry": 0.01, "Vzz_axis": "along c"}, "Au2": {"isomer_shift_mm_per_s": null, "quadrupole_splitting_mm_per_s": 2.04, "Vzz_1e21_V_per_m2": 18.7, "asymmetry": 0.42, "Vzz_axis": "at 64° to its shortest bond (to Zn)"}}}, "structure": {"cell": {"a": 9.444, "c": 13.942}, "sites": [["Sr", "6c", 0, 0, 0.352], ["Au", "18f", 0.3022, 0, 0], ["Au", "18h", 0.1543, 0.8457, 0.1811], ["Zn", "6c", 0, 0, 0.0958], ["Zn", "9d", 0.5, 0, 0.5]], "relaxed_in": "r²SCAN", "starting_structure": "a calculated one from the Alexandria database"}, "ground_state": {"method": "r²SCAN", "program": "dft", "energy_above_hull_meV_per_atom": 33, "magnetic_order": "none"}, "notes_on_the_results": {"notes": ["The parameters are for atoms at rest. Velocities are for the γ ray of 77.3 keV. The splitting has the sign of eQVzz, for the ground level's tabulated quadrupole moment Q of +547 mb (Stone, IAEA, INDC(NDS)-0833, 2021). A site's number counts its element's sites in the structure's order.", "At Au1 the isomer shift comes out as +1.57 mm/s.", "At Au2 the isomer shift comes out as +1.88 mm/s.", "By Löwdin's projections in the DFT code, Au1's d orbitals hold 9.76 electrons, and dxy + dx²−y² − (dxz + dyz)/2 − dz² is +0.02, with z along the axis of Vzz; Au2's d orbitals hold 9.75 electrons, and dxy + dx²−y² − (dxz + dyz)/2 − dz² is −0.01, with z along the axis of Vzz. These counts move charge from anions to cations, so they compare only between sites with like neighbours, and to about 0.03 electron. A positive imbalance makes Vzz more positive, but uneven p orbitals, which aren't counted, often outweigh it.", "The isomer shift is against a source in Pt, from the density at the nucleus by a straight line that is fitted to the measured shifts of 12 sites. It misses those by nearly a fifth of their range, so the shift isn't given as a value."]}, "run_times": {"this_property": ["r²SCAN single point with electric field gradients (19 atoms, 9×9×9 k-mesh): 2.0 min on 4 vCPUs (Intel Xeon).", "r²SCAN single point with electric field gradients on a coarser k-mesh as a check (19 atoms, 7×7×7 k-mesh): 65 s on 4 vCPUs (Intel Xeon).", "r²SCAN single point (19 atoms, 7×7×7 k-mesh): 45 s on 16 vCPUs (Intel Xeon).", "Together these used 24 vCPU-minutes."]}}